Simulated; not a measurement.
{"formula": "HgSe0.381Te0.619", "space_group": "P3_221", "property": "random alloy", "of": {"alloy": "HgSe1-xTex", "x": 0.619}, "method": {"name": "r²SCAN+rVV10 on a special quasirandom cell of 84 atoms, at 0 K and without the entropy of mixing; the gap is HSE06's without spin–orbit coupling, self-consistent on one k-point, plus what a dense mesh adds in the end members, and with degenerate band edges averaged", "program": "The DFT code, and icet 4.0 for the arrangement", "known_error": "In our tests on 150 semiconductors to which it gave 1 to 4 eV, HSE06 missed the measured gap by 0.3 eV on average, and was up to about 1 eV too narrow in ionic ones; in 15 alloys, mostly of tetrahedral semiconductors, its bowing was 0.2 eV off on average."}, "notes": ["The distances are means over each shared site's 2 nearest atoms.", "Coordinates of k are in the reciprocal axes of the conventional cell."], "structure": {"cell": {"a": 4.476, "c": 10.091}, "sites": [["Hg", "3a", 0.3217, 0, "2/3"], [{"Se": 0.381, "Te": 0.619}, "3b", 0.4778, 0, "1/6"]], "relaxed_in": "r²SCAN+rVV10", "starting_structure": "one between the relaxed HgSe and HgTe, both begun in the structure of HgSe, which is a calculated one from the Materials Project"}, "values": {"band_gap_eV": 1.12, "band_gap_with_spin_orbit_eV": 1.07, "gap_type": "indirect", "valence_top_at": "near k = (0.04, 0, 0.44)", "conduction_bottom_at": "Γ", "least_direct_gap_eV": 1.27, "gaps_to_the_conduction_edge_at_other_points_eV": {"M": 1.3}, "bowing_at_this_x_eV": 0.15, "end_members_gaps_in_this_structure_eV": {"HgSe": 1.42, "HgTe": 1.0}, "mixing_energy_meV_per_atom": 9.9, "interaction_parameter_eV_per_shared_site": 0.084, "formation_energy_eV_per_atom": -0.181, "density_g_per_cm3": 8.81, "volume_Å3_per_atom": 29.18, "volume_above_vegards_law_percent": 0.7, "mean_nearest_neighbour_distances_Å": {"Hg–Se": 2.55, "Hg–Te": 2.71}}, "ground_state": {"method": "r²SCAN+rVV10", "program": "dft", "energy_above_hull_meV_per_atom": 15}, "notes_on_the_results": {"notes": ["The gap with spin–orbit coupling is HSE06's, less the 0.05 eV that the coupling takes from r²SCAN+rVV10's gap in this cell.", "Among measured and predicted phases the hull is of HgTe (F-43m) and HgSe (P3_221), and lies 5 meV per atom below the end members in this structure, from which the mixing energy is taken.", "The structure is the supercell's average, in HgSe's symmetry, and the atoms lie up to 0.17 Å from its sites. A learned potential took the relaxation's first steps, and DFT finished it.", "The formation energy is relative to solid Hg, trigonal Se and trigonal Te.", "The HgSe on the hull lies 24 meV per atom below its usual form, which is in space group F-43m (COD 9000047)."]}, "run_times": {"this_property": ["r²SCAN+rVV10 single point, 2 runs (6 atoms): 5 s (50 k-points) and 15 s (75 k-points, spin-polarised) on 4 vCPUs (AMD EPYC).", "r²SCAN+rVV10 relaxation (6 atoms, 75 k-points, 7 steps): 17 s on 4 vCPUs (AMD EPYC).", "r²SCAN+rVV10 relaxation (6 atoms, 243 k-points, 5 steps): 5 s on 16 vCPUs (AMD EPYC).", "r²SCAN+rVV10 single point with band energies, 4 runs (6 atoms, 81 k-points): from 11 s (bands at 9 k-points) to 22 s (bands at 69 k-points) on 4 vCPUs (AMD EPYC), summing to 61 s.", "r²SCAN+rVV10+SOC single point with band energies (6 atoms, 50 k-points, bands at 9 k-points): 17 s on 4 vCPUs (AMD EPYC).", "The learned potential PET-MAD, first guess at the structure, which DFT may not use (6 atoms): 9 s on 4 vCPUs (AMD EPYC).", "r²SCAN+rVV10 single point, 4 runs (6 atoms): from 13 s (75 k-points, spin-polarised) to 21 s (112 k-points) on 4 vCPUs (Intel Xeon), summing to 70 s.", "r²SCAN+rVV10 relaxation, 2 runs (6 atoms): 25 s (75 k-points, 7 steps) and 26 s (144 k-points, 6 steps) on 4 vCPUs (Intel Xeon).", "r²SCAN+rVV10 relaxation, 2 runs: 10 s (6 atoms, 243 k-points, 2 steps) and 5.3 min (84 atoms, 2×2×2 k-mesh, 7 steps) on 16 vCPUs (Intel Xeon).", "r²SCAN+rVV10 single point with band energies, 6 runs (6 atoms): from 8 s (14 k-points, bands at 5 k-points) to 36 s (144 k-points, bands at 113 k-points) on 4 vCPUs (Intel Xeon), summing to 85 s.", "r²SCAN+rVV10 single point with band energies (84 atoms, 1 k-point, bands at 6 k-points): 2.4 min on 16 vCPUs (Intel Xeon).", "The learned potential PET-MAD, relaxations of the shaken end members, with the choice of their supercell (84 atoms): 38 s on 4 vCPUs (Intel Xeon).", "HSE06 single point with band energies, 4 runs (6 atoms, bands at 5 k-points): from 32 s (14 k-points) to 72 s (144 k-points) on 16 vCPUs (Intel Xeon), summing to 3.9 min.", "icet and the learned potential PET-MAD, search for a special quasirandom structure, and its relaxation to start DFT from (84 atoms): 53 s on 4 vCPUs (AMD EPYC).", "r²SCAN+rVV10+SOC single point with band energies, 2 runs (6 atoms, 14 k-points, bands at 5 k-points): 22 to 23 s each on 4 vCPUs (Intel Xeon).", "r²SCAN+rVV10+SOC single point with band energies (84 atoms, 1 k-point, bands at 2 k-points): 6.7 min on 16 vCPUs (Intel Xeon).", "HSE06 single point with unfolded bands (84 atoms, 1 k-point, bands at 3 k-points): 36 min on 32 vCPUs (Intel Xeon).", "Together these used 25 vCPU-hours.", "Of these, the runs added for a random alloy's supercell (methods run: r²SCAN+rVV10, a learned potential, HSE06, r²SCAN+rVV10+SOC) used 25 vCPU-hours.", "A calculation may also rest on runs that weren't added for it.", "Its runs, timed or not, include those on its pure end members."]}}